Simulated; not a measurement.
{"formula": "K2(O2)Cl", "space_group": "I4/mmm", "property": "magnetic ground state among collinear orders", "method": {"name": "r²SCAN", "program": "dft", "known_error": "On insulators without a U in our tests, it told rightly whether a magnet has a net moment or is an antiferromagnet in 124 of 135, missed measured ordered moments by 0.4 μB on average, and gave an order to 9 of 22 that really have none. Its competing phases and elements may have used any of our builds. Put on one zero, their energies agreed within 0.13 meV per atom in nine of ten, but about one magnetic run in fifty ended in another state."}, "notes": ["The moments are spins alone, and a site's is that within a sphere whose radius is about 0.4 of its atom's shortest bond.", "Where the moments lie on non-metals, the gap in r²SCAN can be far narrower than a hybrid functional's."], "caution": "Some of these results are doubtful; see the notes after them.", "structure": {"cell": {"a": 5.112, "c": 7.812}, "sites": [["K", "4d", 0, 0.5, 0.25], ["Cl", "2a", 0, 0, 0], ["O", "4e", 0, 0, 0.4146]], "relaxed_in": "r²SCAN", "starting_structure": "a calculated one from the Alexandria database"}, "values": {"magnetic_order": "antiferromagnetic", "kind_of_order_is_decided_in_this_method": false, "net_moment_μB_per_formula_unit": 0.0, "site_moments_μB": {"O": [0.31, -0.31]}, "list_of_orders_from_another_structure_or_filling": [{"order": "spins opposed in half of the O–O pairs at 4.43 Å, half at 5.11 Å and all at 6.46 Å", "energy_meV_per_magnetic_atom": -88}, {"order": "the ground state's order (spins opposed in half of the O–O pairs at 4.43 Å, all at 5.11 Å and none at 6.46 Å)", "energy_meV_per_magnetic_atom": -86}, {"order": "parallel spins", "energy_meV_per_magnetic_atom": 0}, {"order": "spins opposed in all of the O–O pairs at 4.43 Å, none at 5.11 Å and none at 6.46 Å", "energy_meV_per_magnetic_atom": 5.1}]}, "ground_state": {"method": "r²SCAN", "program": "dft", "energy_above_hull_meV_per_atom": 43}, "notes_on_the_results": {"notes": ["By their coarse meshes of k-points, the list's energies can be several meV off.", "The magnetic order is undecided, since the lowest states are too close to rank with confidence. One of them has a net moment of 1.0 μB per formula unit, and the values are for another. Spins are parallel out to 1.33 Å, and opposed in half of the O–O pairs at 4.44 Å and in all at 5.11 Å. The spins form alternating (110) layers, 3.6 Å apart.", "This is the lowest state found from six collinear starts. The list's distances and energies, per O, are from rougher runs with fewer k-points, on the structure to which parallel spins first relaxed. With the two compared states relaxed and with the full k-points, this state lies 0.2 meV per O below parallel spins. The order that is lowest in the list ends 1.2 meV per O above this one. It seems to lack the change of structure that this one has. So that difference may be no coupling of the spins, and the pattern of the opposed spins is in doubt. The gap depends on the order: in r²SCAN and on the same k-points, another state, with a net moment of 1.0 μB per formula unit, has a gap that is 0.23 eV narrower. The list leaves out further states, from +8.2 up. In the list, the states at 0 and +5.1 are metals.", "Parallel spins gain 90 meV per O by a distortion that changes the crystal's symmetry, to which an opposed order led, and the comparison allows for that.", "In its magnetic order, a distortion strains the crystal by up to 1.5%, which is averaged out in the structure that is given.", "The list is from before parallel spins gained 90 meV per O, so its differences hold much of that gain, and aren't couplings of the spins."]}}